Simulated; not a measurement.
{"formula": "CaZr4(PO4)6", "space_group": "R-3", "property": "shifts of the vibrations at Γ with pressure", "method": {"name": "harmonic modes at Γ, from force constants by perturbation theory in r²SCAN, in cells with 2% less and more volume, with the shape and atoms relaxed", "program": "The DFT code, with our own scripts for the modes and their slopes", "known_error": "In our tests on 14 insulators without moments, half of 62 measured slopes, all under 10 cm⁻¹ per GPa, were met within 0.4, and nine in ten within 1.1."}, "notes": ["A Grüneisen parameter is −d ln ν/d ln V, and a slope is that times the frequency over the bulk modulus, both at zero pressure and 0 K.", "In our tests, two codes' Grüneisen parameters differed by up to 0.15 for lines above 170 cm⁻¹, and mostly by up to 0.4 for those from 90 to 150, and none under 90 was compared. For a line near 90 cm⁻¹ that pressure softens fast, they were −5.9 and −4.4.", "Polar modes are taken at their transverse frequencies.", "The remaining notes are on the crystal's structure and ground state.", "The gap in r²SCAN is typically 20 to 30% too narrow, by our tests."], "structure": {"cell": {"a": 8.857, "c": 22.641}, "sites": [["Ca", "3a", 0, 0, 0], ["Zr", "6c", 0, 0, 0.1485], ["Zr", "6c", 0, 0, 0.3613], ["P", "18f", 0.0109, 0.293, 0.7469], ["O", "18f", 0.0086, 0.1964, 0.8036], ["O", "18f", 0.0131, 0.8302, 0.917], ["O", "18f", 0.0406, 0.2132, 0.4096], ["O", "18f", 0.042, 0.2088, 0.6932]], "relaxed_in": "r²SCAN", "starting_structure": "a calculated one from the Materials Project"}, "values": {"highest_mode_slope_cm-1_per_GPa": null, "highest_mode_gruneisen_parameter": null, "least_gruneisen_parameter_of_modes_from_50_cm-1": null, "modes": [{"frequency_cm-1": 61, "symmetry": "Eg", "allowed_in": "Raman", "gruneisen_parameter": -11.3, "slope_cm-1_per_GPa": -7.4, "kinetic_energy_and_motion": "O 87%; turns PO₄ groups"}, {"frequency_cm-1": 78, "symmetry": "Ag", "allowed_in": "Raman", "gruneisen_parameter": null, "slope_cm-1_per_GPa": null, "kinetic_energy_and_motion": "O 95%; turns PO₄ groups"}, {"frequency_cm-1": 81, "symmetry": "Eu", "allowed_in": "infrared", "gruneisen_parameter": -6.5, "slope_cm-1_per_GPa": -5.7, "kinetic_energy_and_motion": "O 73%, Ca 17%; turns PO₄ groups"}, {"frequency_cm-1": 116, "symmetry": "Eu", "allowed_in": "infrared", "gruneisen_parameter": -0.2, "slope_cm-1_per_GPa": -0.2, "kinetic_energy_and_motion": "Ca 58%, O 24%"}, {"frequency_cm-1": 118, "symmetry": "Ag", "allowed_in": "Raman", "gruneisen_parameter": -1.2, "slope_cm-1_per_GPa": -1.6, "kinetic_energy_and_motion": "Zr 44%, O 40%, P 16%"}, {"frequency_cm-1": 119, "symmetry": "Eg", "allowed_in": "Raman", "gruneisen_parameter": -0.9, "slope_cm-1_per_GPa": -1.2, "kinetic_energy_and_motion": "O 43%, Zr 40%, P 18%"}, {"frequency_cm-1": 126, "symmetry": "Au", "allowed_in": "infrared", "gruneisen_parameter": null, "slope_cm-1_per_GPa": null, "kinetic_energy_and_motion": "O 80%; turns PO₄ groups"}, {"frequency_cm-1": 130, "symmetry": "Eg", "allowed_in": "Raman", "gruneisen_parameter": -2.0, "slope_cm-1_per_GPa": -2.8, "kinetic_energy_and_motion": "O 70%, Zr 17%"}, {"frequency_cm-1": 145, "symmetry": "Au", "allowed_in": "infrared", "gruneisen_parameter": null, "slope_cm-1_per_GPa": null, "kinetic_energy_and_motion": "O 88%; turns PO₄ groups"}, {"frequency_cm-1": 156, "symmetry": "Eu", "allowed_in": "infrared", "gruneisen_parameter": 0.3, "slope_cm-1_per_GPa": 0.5, "kinetic_energy_and_motion": "Zr 43%, O 37%"}, {"frequency_cm-1": 158, "symmetry": "Ag", "allowed_in": "Raman", "gruneisen_parameter": null, "slope_cm-1_per_GPa": null, "kinetic_energy_and_motion": "O 88%; turns PO₄ groups"}, {"frequency_cm-1": 160, "symmetry": "Ag", "allowed_in": "Raman", "gruneisen_parameter": -0.4, "slope_cm-1_per_GPa": -0.7, "kinetic_energy_and_motion": "Zr 42%, O 38%, P 19%"}, {"frequency_cm-1": 162, "symmetry": "Au", "allowed_in": "infrared", "gruneisen_parameter": 0.1, "slope_cm-1_per_GPa": 0.2, "kinetic_energy_and_motion": "O 63%, P 22%; shifts PO₄ groups"}, {"frequency_cm-1": 170, "symmetry": "Eg", "allowed_in": "Raman", "gruneisen_parameter": 0.0, "slope_cm-1_per_GPa": 0.0, "kinetic_energy_and_motion": "O 56%, Zr 29%, P 15%"}, {"frequency_cm-1": 198, "symmetry": "Eu", "allowed_in": "infrared", "gruneisen_parameter": null, "slope_cm-1_per_GPa": null, "kinetic_energy_and_motion": "O 82%; turns PO₄ groups"}, {"frequency_cm-1": 207, "symmetry": "Eg", "allowed_in": "Raman", "gruneisen_parameter": null, "slope_cm-1_per_GPa": null, "kinetic_energy_and_motion": "O 82%; turns PO₄ groups"}, {"frequency_cm-1": 207, "symmetry": "Au", "allowed_in": "infrared", "gruneisen_parameter": 0.27, "slope_cm-1_per_GPa": 0.6, "kinetic_energy_and_motion": "O 60%, Ca 25%"}, {"frequency_cm-1": 227, "symmetry": "Ag", "allowed_in": "Raman", "gruneisen_parameter": 0.31, "slope_cm-1_per_GPa": 0.8, "kinetic_energy_and_motion": "O 59%, Zr 34%"}, {"frequency_cm-1": 227, "symmetry": "Eu", "allowed_in": "infrared", "gruneisen_parameter": 0.13, "slope_cm-1_per_GPa": 0.3, "kinetic_energy_and_motion": "O 78%; turns PO₄ groups"}, {"frequency_cm-1": 234, "symmetry": "Ag", "allowed_in": "Raman", "gruneisen_parameter": 2.08, "slope_cm-1_per_GPa": 5.3, "kinetic_energy_and_motion": "O 66%, Zr 27%"}, {"frequency_cm-1": 240, "symmetry": "Au", "allowed_in": "infrared", "gruneisen_parameter": 1.33, "slope_cm-1_per_GPa": 3.5, "kinetic_energy_and_motion": "O 59%, Ca 20%, Zr 19%"}, {"frequency_cm-1": 253, "symmetry": "Eu", "allowed_in": "infrared", "gruneisen_parameter": 1.3, "slope_cm-1_per_GPa": 3.5, "kinetic_energy_and_motion": "O 76%, Zr 16%"}, {"frequency_cm-1": 260, "symmetry": "Eg", "allowed_in": "Raman", "gruneisen_parameter": 1.42, "slope_cm-1_per_GPa": 4.0, "kinetic_energy_and_motion": "O 81%"}, {"frequency_cm-1": 274, "symmetry": "Eu", "allowed_in": "infrared", "gruneisen_parameter": 1.13, "slope_cm-1_per_GPa": 3.3, "kinetic_energy_and_motion": "O 59%, Zr 33%"}, {"frequency_cm-1": 275, "symmetry": "Au", "allowed_in": "infrared", "gruneisen_parameter": 0.96, "slope_cm-1_per_GPa": 2.9, "kinetic_energy_and_motion": "O 64%, Ca 17%"}, {"frequency_cm-1": 285, "symmetry": "Ag", "allowed_in": "Raman", "gruneisen_parameter": 0.76, "slope_cm-1_per_GPa": 2.4, "kinetic_energy_and_motion": "O 62%, Zr 32%"}, {"frequency_cm-1": 292, "symmetry": "Eg", "allowed_in": "Raman", "gruneisen_parameter": 1.05, "slope_cm-1_per_GPa": 3.3, "kinetic_energy_and_motion": "Zr 48%, O 46%"}, {"frequency_cm-1": 303, "symmetry": "Au", "allowed_in": "infrared", "gruneisen_parameter": 1.53, "slope_cm-1_per_GPa": 5.0, "kinetic_energy_and_motion": "O 42%, Zr 38%, Ca 16%"}, {"frequency_cm-1": 316, "symmetry": "Eu", "allowed_in": "infrared", "gruneisen_parameter": 1.07, "slope_cm-1_per_GPa": 3.6, "kinetic_energy_and_motion": "O 70%, Zr 23%"}, {"frequency_cm-1": 323, "symmetry": "Au", "allowed_in": "infrared", "gruneisen_parameter": 1.0, "slope_cm-1_per_GPa": 3.5, "kinetic_energy_and_motion": "O 51%, Zr 38%"}, {"frequency_cm-1": 326, "symmetry": "Eg", "allowed_in": "Raman", "gruneisen_parameter": 1.4, "slope_cm-1_per_GPa": 4.9, "kinetic_energy_and_motion": "O 72%, Zr 21%"}, {"frequency_cm-1": 364, "symmetry": "Ag", "allowed_in": "Raman", "gruneisen_parameter": 1.26, "slope_cm-1_per_GPa": 5.0, "kinetic_energy_and_motion": "O 82%, P 18%; shifts PO₄ groups"}, {"frequency_cm-1": 372, "symmetry": "Eu", "allowed_in": "infrared", "gruneisen_parameter": -0.18, "slope_cm-1_per_GPa": -0.7, "kinetic_energy_and_motion": "O 98%; bends PO₄ groups"}, {"frequency_cm-1": 408, "symmetry": "Eg", "allowed_in": "Raman", "gruneisen_parameter": 0.11, "slope_cm-1_per_GPa": 0.5, "kinetic_energy_and_motion": "O 94%; bends PO₄ groups"}, {"frequency_cm-1": 417, "symmetry": "Eu", "allowed_in": "infrared", "gruneisen_parameter": 0.65, "slope_cm-1_per_GPa": 2.9, "kinetic_energy_and_motion": "O 98%; bends PO₄ groups"}, {"frequency_cm-1": 417, "symmetry": "Ag", "allowed_in": "Raman", "gruneisen_parameter": 0.08, "slope_cm-1_per_GPa": 0.4, "kinetic_energy_and_motion": "O 97%; bends PO₄ groups"}, {"frequency_cm-1": 420, "symmetry": "Au", "allowed_in": "infrared", "gruneisen_parameter": 0.05, "slope_cm-1_per_GPa": 0.2, "kinetic_energy_and_motion": "O 95%; bends PO₄ groups"}, {"frequency_cm-1": 431, "symmetry": "Ag", "allowed_in": "Raman", "gruneisen_parameter": 0.78, "slope_cm-1_per_GPa": 3.6, "kinetic_energy_and_motion": "O 96%; bends PO₄ groups"}, {"frequency_cm-1": 435, "symmetry": "Eg", "allowed_in": "Raman", "gruneisen_parameter": 0.65, "slope_cm-1_per_GPa": 3.1, "kinetic_energy_and_motion": "O 98%; bends PO₄ groups"}, {"frequency_cm-1": 437, "symmetry": "Au", "allowed_in": "infrared", "gruneisen_parameter": 0.69, "slope_cm-1_per_GPa": 3.2, "kinetic_energy_and_motion": "O 88%; bends PO₄ groups"}, {"frequency_cm-1": 544, "symmetry": "Eu", "allowed_in": "infrared", "gruneisen_parameter": 0.19, "slope_cm-1_per_GPa": 1.1, "kinetic_energy_and_motion": "O 60%, P 38%; bends PO₄ groups"}, {"frequency_cm-1": 545, "symmetry": "Eg", "allowed_in": "Raman", "gruneisen_parameter": 0.11, "slope_cm-1_per_GPa": 0.6, "kinetic_energy_and_motion": "O 61%, P 39%; bends PO₄ groups"}, {"frequency_cm-1": 560, "symmetry": "Au", "allowed_in": "infrared", "gruneisen_parameter": 0.51, "slope_cm-1_per_GPa": 3.1, "kinetic_energy_and_motion": "O 62%, P 34%; bends PO₄ groups"}, {"frequency_cm-1": 564, "symmetry": "Ag", "allowed_in": "Raman", "gruneisen_parameter": 0.38, "slope_cm-1_per_GPa": 2.3, "kinetic_energy_and_motion": "O 62%, P 37%; bends PO₄ groups"}, {"frequency_cm-1": 575, "symmetry": "Au", "allowed_in": "infrared", "gruneisen_parameter": 0.31, "slope_cm-1_per_GPa": 1.9, "kinetic_energy_and_motion": "O 56%, P 42%; bends PO₄ groups"}, {"frequency_cm-1": 576, "symmetry": "Eu", "allowed_in": "infrared", "gruneisen_parameter": 0.39, "slope_cm-1_per_GPa": 2.4, "kinetic_energy_and_motion": "O 56%, P 39%; bends PO₄ groups"}, {"frequency_cm-1": 584, "symmetry": "Ag", "allowed_in": "Raman", "gruneisen_parameter": 0.32, "slope_cm-1_per_GPa": 2.0, "kinetic_energy_and_motion": "O 60%, P 32%; bends PO₄ groups"}, {"frequency_cm-1": 593, "symmetry": "Eg", "allowed_in": "Raman", "gruneisen_parameter": 0.51, "slope_cm-1_per_GPa": 3.2, "kinetic_energy_and_motion": "O 63%, P 30%; bends PO₄ groups"}, {"frequency_cm-1": 629, "symmetry": "Au", "allowed_in": "infrared", "gruneisen_parameter": 0.42, "slope_cm-1_per_GPa": 2.9, "kinetic_energy_and_motion": "O 60%, P 40%; bends PO₄ groups"}, {"frequency_cm-1": 634, "symmetry": "Eg", "allowed_in": "Raman", "gruneisen_parameter": 0.48, "slope_cm-1_per_GPa": 3.3, "kinetic_energy_and_motion": "O 65%, P 32%; bends PO₄ groups"}, {"frequency_cm-1": 649, "symmetry": "Eu", "allowed_in": "infrared", "gruneisen_parameter": 0.53, "slope_cm-1_per_GPa": 3.8, "kinetic_energy_and_motion": "O 67%, P 28%; bends PO₄ groups"}, {"frequency_cm-1": 664, "symmetry": "Ag", "allowed_in": "Raman", "gruneisen_parameter": 0.6, "slope_cm-1_per_GPa": 4.3, "kinetic_energy_and_motion": "O 70%, P 24%; bends PO₄ groups"}, {"frequency_cm-1": 967, "symmetry": "Eu", "allowed_in": "infrared", "gruneisen_parameter": 0.77, "slope_cm-1_per_GPa": 8.0, "kinetic_energy_and_motion": "O 63%, P 37%; stretches P–O antisymmetrically"}, {"frequency_cm-1": 975, "symmetry": "Eg", "allowed_in": "Raman", "gruneisen_parameter": 0.84, "slope_cm-1_per_GPa": 8.9, "kinetic_energy_and_motion": "O 64%, P 35%; stretches P–O antisymmetrically"}, {"frequency_cm-1": 1009, "symmetry": "Eu", "allowed_in": "infrared", "gruneisen_parameter": 0.74, "slope_cm-1_per_GPa": 8.1, "kinetic_energy_and_motion": "O 66%, P 34%; stretches P–O antisymmetrically"}, {"frequency_cm-1": 1010, "symmetry": "Au", "allowed_in": "infrared", "gruneisen_parameter": 0.68, "slope_cm-1_per_GPa": 7.4, "kinetic_energy_and_motion": "O 68%, P 32%; stretches P–O antisymmetrically"}, {"frequency_cm-1": 1012, "symmetry": "Eg", "allowed_in": "Raman", "gruneisen_parameter": 0.78, "slope_cm-1_per_GPa": 8.5, "kinetic_energy_and_motion": "O 65%, P 35%; stretches P–O antisymmetrically"}, {"frequency_cm-1": 1017, "symmetry": "Ag", "allowed_in": "Raman", "gruneisen_parameter": 0.76, "slope_cm-1_per_GPa": 8.4, "kinetic_energy_and_motion": "O 63%, P 37%; stretches P–O antisymmetrically"}, {"frequency_cm-1": 1054, "symmetry": "Eg", "allowed_in": "Raman", "gruneisen_parameter": 0.5, "slope_cm-1_per_GPa": 5.7, "kinetic_energy_and_motion": "O 71%, P 29%; stretches P–O antisymmetrically"}, {"frequency_cm-1": 1056, "symmetry": "Eu", "allowed_in": "infrared", "gruneisen_parameter": 0.51, "slope_cm-1_per_GPa": 5.8, "kinetic_energy_and_motion": "O 79%, P 21%; stretches P–O"}, {"frequency_cm-1": 1058, "symmetry": "Au", "allowed_in": "infrared", "gruneisen_parameter": null, "slope_cm-1_per_GPa": null, "kinetic_energy_and_motion": "O 91%; stretches P–O"}, {"frequency_cm-1": 1061, "symmetry": "Ag", "allowed_in": "Raman", "gruneisen_parameter": 0.5, "slope_cm-1_per_GPa": 5.7, "kinetic_energy_and_motion": "O 63%, P 36%; stretches P–O antisymmetrically"}, {"frequency_cm-1": 1070, "symmetry": "Eg", "allowed_in": "Raman", "gruneisen_parameter": 0.48, "slope_cm-1_per_GPa": 5.5, "kinetic_energy_and_motion": "O 82%, P 17%; stretches P–O"}, {"frequency_cm-1": 1071, "symmetry": "Eu", "allowed_in": "infrared", "gruneisen_parameter": 0.54, "slope_cm-1_per_GPa": 6.2, "kinetic_energy_and_motion": "O 75%, P 25%; stretches P–O"}, {"frequency_cm-1": 1079, "symmetry": "Ag", "allowed_in": "Raman", "gruneisen_parameter": 0.61, "slope_cm-1_per_GPa": 7.1, "kinetic_energy_and_motion": "O 93%; stretches P–O"}, {"frequency_cm-1": 1168, "symmetry": "Au", "allowed_in": "infrared", "gruneisen_parameter": 0.64, "slope_cm-1_per_GPa": 8.0, "kinetic_energy_and_motion": "O 69%, P 30%; stretches P–O antisymmetrically"}, {"frequency_cm-1": 1213, "symmetry": "Ag", "allowed_in": "Raman", "gruneisen_parameter": null, "slope_cm-1_per_GPa": null, "kinetic_energy_and_motion": "O 67%, P 33%; stretches P–O antisymmetrically"}, {"frequency_cm-1": 1236, "symmetry": "Au", "allowed_in": "infrared", "gruneisen_parameter": null, "slope_cm-1_per_GPa": null, "kinetic_energy_and_motion": "O 66%, P 34%; stretches P–O antisymmetrically"}], "bulk_modulus_GPa": 92, "percent_change_of_axes_for_1_percent_of_volume": {"a": 0.33, "c": 0.34}}, "ground_state": {"method": "r²SCAN", "program": "dft", "energy_above_hull_meV_per_atom": 0, "magnetic_order": "none"}, "notes_on_the_results": {"notes": ["The lines at 78, 126, 145, 158, 198, 207, 1058, 1213 and 1236 cm⁻¹ move too unevenly on the two sides to have a single slope. Squeezing and stretching give Grüneisen parameters of 4.91 and −8.55 at 78 cm⁻¹; −1.10 and −4.65 at 126 cm⁻¹; 1.89 and −1.51 at 145 cm⁻¹; 0.18 and −1.58 at 158 cm⁻¹; 0.27 and −0.95 at 198 cm⁻¹; 1.06 and 0.30 at 207 cm⁻¹; 0.27 and 0.52 at 1058 cm⁻¹; 0.28 and 0.49 at 1213 cm⁻¹; 0.25 and 0.45 at 1236 cm⁻¹. Any other figure for such a line is the mean of the two sides', and counts as no value.", "A separate calculation of its harmonic spectrum, by frozen waves, found no imaginary mode at its own wavevectors."]}, "run_times": {"this_property": ["r²SCAN relaxation in a fixed cell, 7 runs (35 atoms, 98 k-points): from 15 s (2 steps) to 42 s (7 steps) on 16 vCPUs (AMD EPYC), summing to 3.4 min.", "r²SCAN DFPT Γ-point phonons with their ground state, 3 runs (35 atoms, 25 k-points): 76 to 94 s each on 16 vCPUs, summing to 4.1 min.", "Together these used 2.0 vCPU-hours."]}}